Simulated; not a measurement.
{"formula": "NbRhGe", "space_group": "F-43m", "property": "phonon spectrum", "method": {"name": "harmonic phonons by finite displacements in r²SCAN", "program": "The DFT code for the forces and phonopy 4.13 for the interpolation, with our own scripts for the force constants and sums", "known_error": "In our tests of r²SCAN on insulators without moments, the highest optical frequency at Γ, without any longitudinal shift, was typically 1.3% from the measured one (91 crystals) and the entropy at 298 K 1.2% (62), with nine in ten within about 6 and 4%, but one soft polar mode was 30% too low."}, "notes": ["The force constants are from frozen waves at 8 distinct wavevectors, on a superlattice that is at least 16 Å across.", "The LO–TO splitting is from Born charges and ε∞ found by perturbation theory with r²SCAN.", "The optical frequencies at Γ are without the shift of the longitudinal modes.", "The sums over the modes are given whether or not the crystal survives to each temperature, and leave out anharmonicity and thermal expansion.", "An instability between the calculated wavevectors could be missed, as could a weak one to a uniform strain.", "The Debye temperature is that of a Debye spectrum with the same mean frequency, and can lie far from the usual one, which rests on the sound waves.", "The dispersion's lines are in the reciprocal axes of the conventional cell, and run from Γ up to the wave that doubles the primitive cell. A point with * is interpolated, which is least sure for the lowest branches, and can make a real mode imaginary. At ζ = 0 the longitudinal modes have their shift for that direction.", "The remaining notes are on the crystal's structure and ground state.", "In an intermetallic compound, boride, carbide or silicide of a transition metal, the gap in r²SCAN can be too wide as well as too narrow."], "caution": "The crystal's structure or ground state is in some doubt; see the notes after the results.", "values": {"has_imaginary_modes": false, "highest_frequency_cm-1": 290, "optical_frequencies_at_gamma_cm-1": [201, 201, 201, 243, 243, 243], "highest_longitudinal_frequency_at_gamma_cm-1": 290, "frequencies_at_zone_boundary_cm-1": {"L": [114, 114, 190, 190, 193, 220, 240, 240, 250], "X": [146, 146, 150, 171, 171, 235, 250, 250, 253]}, "dispersion_cm-1": {"(ζ, 0, 0)": {"ζ = 0": [0, 0, 0, 201, 201, 202, 243, 243, 290], "ζ = 1/4*": [45, 45, 77, 196, 205, 205, 241, 241, 289], "ζ = 1/2": [88, 88, 145, 181, 204, 204, 241, 241, 286], "ζ = 3/4*": [124, 124, 159, 188, 188, 202, 246, 246, 273], "ζ = 1": [146, 146, 150, 171, 171, 235, 250, 250, 253]}, "(ζ, ζ, 0)": {"ζ = 0": [0, 0, 0, 201, 201, 202, 243, 243, 290], "ζ = 1/4*": [51, 64, 113, 197, 199, 210, 240, 243, 284], "ζ = 1/2": [103, 122, 176, 185, 188, 221, 236, 242, 266], "ζ = 3/4*": [140, 151, 158, 172, 180, 221, 245, 247, 258], "ζ = 1": [146, 146, 150, 171, 171, 235, 250, 250, 253]}, "(ζ, ζ, ζ)": {"ζ = 0": [0, 0, 0, 201, 201, 202, 243, 243, 290], "ζ = 1/8*": [34, 34, 73, 202, 202, 203, 242, 242, 287], "ζ = 1/4": [69, 69, 137, 201, 201, 204, 241, 241, 279], "ζ = 3/8*": [100, 100, 183, 196, 196, 206, 240, 240, 264], "ζ = 1/2": [114, 114, 190, 190, 193, 220, 240, 240, 250]}}, "density_of_states": {"bin_width_cm-1": 20, "percent_of_modes": [0, 0, 1, 2, 3, 6, 8, 8, 9, 18, 10, 11, 18, 6, 1]}, "mean_frequency_cm-1": 192, "mean_frequency_by_element_cm-1": {"Nb": 201, "Rh": 190, "Ge": 186}, "debye_temperature_of_the_mean_frequency_K": 369, "widest_gap_cm-1": 0, "zero_point_energy_meV_per_atom": 35.8, "vibrational_free_energy_meV_per_atom": {"50 K": 36, "100 K": 33, "200 K": 18, "298 K": -7, "600 K": -127, "1000 K": -345}, "vibrational_entropy_J_per_K_mol_atoms": {"50 K": 1.6, "100 K": 7.7, "200 K": 20.1, "298 K": 29.0, "600 K": 45.8, "1000 K": 58.4}, "isochoric_heat_capacity_J_per_K_mol_atoms": {"50 K": 4.4, "100 K": 13.8, "200 K": 21.1, "298 K": 23.1, "600 K": 24.5, "1000 K": 24.8}, "isochoric_specific_heat_at_298_K_J_per_g_K": 0.258, "mean_on_site_force_constant_N_per_m": {"Nb": 237, "Rh": 240, "Ge": 157}, "rms_displacement_along_one_axis_at_298_K_Å": {"Nb": 0.058, "Rh": 0.059, "Ge": 0.066}, "rms_displacement_along_one_axis_at_0_K_Å": {"Nb": 0.032, "Rh": 0.032, "Ge": 0.037}}, "structure": {"cell": {"a": 5.94}, "sites": [["Nb", "4a", 0, 0, 0], ["Rh", "4c", 0.25, 0.25, 0.25], ["Ge", "4b", 0.5, 0.5, 0.5]], "relaxed_in": "r²SCAN", "starting_structure": "a guess, made by putting other elements into a known structure and scaling its cell"}, "ground_state": {"method": "r²SCAN", "program": "dft", "energy_above_hull_meV_per_atom": 7, "magnetic_order": "none"}, "notes_on_the_results": {"notes": ["The zone's boundary is listed only where a wave doubles the cell. The softest mode there has 51% of its kinetic energy on Rh, 27% on Nb and 22% on Ge, and moves the atoms mostly across the wavevector. Rh moves furthest.", "The spectrum has no gap wider than 6 cm⁻¹.", "The remaining notes are on the crystal's structure and ground state.", "The crystal lies 7 meV per atom above another structure of this formula, one from the Materials Project in space group Pnma."]}, "run_times": {"this_property": ["r²SCAN single point, 8 runs: from 6 s (3 atoms, 8×8×8 k-mesh) to 32 s (6 atoms, 256 k-points) on 4 vCPUs (AMD EPYC), summing to 2.6 min.", "r²SCAN single point, 16 runs (12 atoms, 128 k-points): 9 to 16 s each on 16 vCPUs (AMD EPYC), summing to 3.5 min.", "r²SCAN DFPT permittivity and Born charges with their ground state (3 atoms, 432 k-points, 1,024-point k-mesh for the density and further k-points of its own for the field's response): 26 s on 4 vCPUs (AMD EPYC).", "phonopy, phonon spectrum and thermal properties from given force constants (3 atoms): 2 s on 4 vCPUs (Intel Xeon).", "phonopy, phonon density of states from given force constants (3 atoms): 2 s on 4 vCPUs (Intel Xeon).", "phonopy, phonon dispersion from given force constants (3 atoms): 1 s on 4 vCPUs (Intel Xeon).", "Together these used 68 vCPU-minutes."]}}